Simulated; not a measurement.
{"formula": "K2RhF6", "space_group": "P-3m1", "property": "Bader charges", "method": {"name": "r²SCAN, with Bader's analysis of the density", "program": "our DFT code", "known_error": "In our tests on over 100 crystals, our DFT code's and VASP's mean charges of an element differed by 0.01 e in the median, and by about 0.3 e at most, in perchlorates, where our DFT code's match a calculation with all the electrons."}, "notes": ["A Bader charge is not an oxidation state: in a salt it's usually smaller, and in an alloy it also counts how the atoms share the space.", "Our own script averages the atoms' charges, and gives any maximum of the density on a bond between two like atoms of a non-metal or metalloid to those atoms.", "The remaining notes are on the crystal's structure and ground state.", "r²SCAN can choose the wrong magnetic order, or give one to a crystal that really has none."], "caution": "The crystal's structure or ground state is in some doubt; see the notes after the results.", "values": {"mean_charges_e": {"K": 0.92, "Rh": 2.0, "F": -0.64}, "mean_basin_volumes_Å3": {"K": 18.2, "Rh": 10.3, "F": 13.9}}, "structure": {"cell": {"a": 5.716, "c": 4.61}, "sites": [["K", "2d", "1/3", "2/3", 0.286], ["Rh", "1a", 0, 0, 0], ["F", "6i", 0.1618, 0.8382, 0.7707]], "relaxed_in": "r²SCAN", "starting_structure": "a calculated one from the Materials Project"}, "ground_state": {"method": "r²SCAN", "program": "our DFT code", "energy_above_hull_meV_per_atom": 0, "magnetic_order": "antiferromagnetic"}, "notes_on_the_results": {"notes": ["The remaining notes are on the crystal's structure and ground state.", "Learned potentials relaxed some other structures of this formula and put them higher, and DFT didn't calculate them, so one may still be lower.", "Without a U, the gap in r²SCAN of a compound with moments on an open d shell can be several times too narrow.", "The ground state leaves out spin–orbit coupling, which is strong on Rh, and can change or remove the moments, and with them the order and any gap."]}, "run_times": {"this_property": ["Our DFT code, r²SCAN single point with Bader charges (18 atoms, 192 k-points, spin-polarised): 10 s on 16 vCPUs (AMD EPYC)."]}}